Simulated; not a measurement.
{"formula": "Hf3ZnGa3", "space_group": "C2/m", "property": "Bader charges", "method": {"name": "r²SCAN, with Bader's analysis of the density", "program": "our DFT code", "known_error": "In our tests on over 100 crystals, our DFT code's and VASP's mean charges of an element differed by 0.01 e in the median, and by about 0.3 e at most, in perchlorates, where our DFT code's match a calculation with all the electrons."}, "notes": ["Sites are numbered by element in the order of the structure's list, and are given only where an element's atoms differ by 0.05 e or more.", "A Bader charge is not an oxidation state: in a salt it's usually smaller, and in an alloy it also counts how the atoms share the space.", "Our own script averages the atoms' charges, and gives any maximum of the density on a bond between two like atoms of a non-metal or metalloid to those atoms.", "Electrons between the atoms, as in an electride, count as an atom's unless the density has a maximum there.", "The values leave out spin–orbit coupling."], "structure": {"cell": {"a": 10.078, "b": 3.966, "c": 13.098, "beta": 109.01}, "sites": [["Hf", "4i", 0.0156, 0, 0.3722], ["Hf", "4i", 0.1071, 0, 0.9217], ["Hf", "4i", 0.2395, 0, 0.2235], ["Zn", "4i", 0.2667, 0, 0.6146], ["Ga", "4i", 0.3689, 0, 0.4557], ["Ga", "4i", 0.3844, 0, 0.9267], ["Ga", "4i", 0.4825, 0, 0.774]], "relaxed_in": "r²SCAN", "starting_structure": "a calculated one from the Alexandria database"}, "values": {"mean_charges_e": {"Hf": 1.36, "Zn": -0.61, "Ga": -1.16}, "charges_of_unlike_sites_e": {"Hf1": 1.37, "Hf2": 1.38, "Hf3": 1.33, "Ga1": -0.76, "Ga2": -1.38, "Ga3": -1.34}, "mean_basin_volumes_Å3": {"Hf": 16.1, "Zn": 16.1, "Ga": 19.8}}, "ground_state": {"method": "r²SCAN", "program": "our DFT code", "energy_above_hull_meV_per_atom": 16, "magnetic_order": "none"}, "run_times": {"this_property": ["Our DFT code, r²SCAN single point with Bader charges (14 atoms, 441 k-points): 39 s on 16 vCPUs (Intel Xeon)."]}}